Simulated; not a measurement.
{"formula": "Ag5SF5", "space_group": "C2/m", "property": "orbital make-up of the electronic states", "method": {"name": "r²SCAN, with Löwdin's projections of the states", "program": "our DFT code", "known_error": "In our tests on 61 crystals, our DFT code and VASP agreed within 0.05 eV on a centre and 1 point on a share nine times in ten, but another choice of orbitals often changes a share by 10 to 60% of itself, and typically moves a centre by 0.1 eV, or by 0.3 for an early metal's d and 0.7 for a metal's p."}, "notes": ["Our DFT code projects the states on free atoms' orbitals, made orthogonal by Löwdin's method, and our own script averages over energy, so counts and shares are approximate.", "A shell's centre is the mean energy of the middle 80% of its filled states, over all its element's atoms, and its marks are the means around their 10% and 90% points. Its count includes its share of the bonds, so a formally empty shell has one too.", "What a shell has below the lowest energy that is counted, as in the 2s bands of N, O and F, is left out, so its count can be short.", "Energies are from the Fermi level, and states are counted down to −12 eV. A shell may have gaps between its marks, so its centre is a mean and needn't be a level. Weight in a distant band can pull a mark far out, and the centre too.", "Densities of states are of both spins, and are converged to about 5%, except beside narrow peaks and in dips. Those at the Fermi level are averaged over about 0.1 eV, so beside a steep edge they take in its tail.", "The rest of the states lies in shells that aren't named, such as most elements' outer s, or in no orbital, as between the atoms. Most metals' empty p shells aren't projected on, so their neighbours' counts and shares take in part of that weight."], "structure": {"cell": {"a": 10.863, "b": 4.87, "c": 7.015, "beta": 107.76}, "sites": [["Ag", "2a", 0, 0, 0], ["Ag", "4i", 0.3425, 0, 0.6693], ["Ag", "4i", 0.3436, 0, 0.1801], ["S", "2b", 0, 0.5, 0], ["F", "2d", 0, 0.5, 0.5], ["F", "4i", 0.1851, 0, 0.8506], ["F", "4i", 0.2055, 0, 0.3568]], "relaxed_in": "r²SCAN", "starting_structure": "a calculated one from the Alexandria database"}, "values": {"filled_shells": {"Ag 4d": {"electrons_per_atom": 9.7, "centre_eV": -2.71, "lower_mark_eV": -4.9, "upper_mark_eV": -1.3}, "S 3p": {"electrons_per_atom": 4.6, "centre_eV": -4.25, "lower_mark_eV": -6.1, "upper_mark_eV": -0.4}, "F 2p": {"electrons_per_atom": 5.7, "centre_eV": -4.0, "lower_mark_eV": -5.3, "upper_mark_eV": -1.6}}, "states_at_the_fermi_level_per_eV_per_atom": 0.43, "mean_states_per_eV_per_atom_in_ranges_from_the_fermi_level": {"−1.5 to 0 eV": 0.62, "−0.3 to 0 eV": 0.47, "0 to 0.3 eV": 0.5, "0 to 1.5 eV": 0.12}, "shares_at_the_fermi_level_percent": {"Ag 4d": 49, "S 3p": 25, "F 2p": 19, "the rest": 7}, "states_at_the_fermi_level_per_eV_per_atom_of_its_element": {"Ag 4d": 0.47, "S 3p": 1.22, "F 2p": 0.18}}, "ground_state": {"method": "r²SCAN", "program": "our DFT code", "energy_above_hull_meV_per_atom": 57, "magnetic_order": "none"}, "notes_on_the_results": {"notes": ["Within 1.5 eV of the Fermi level the density of states, per eV and atom and averaged over about 0.1 eV, is highest (1.10) at −1.40 eV. Within 1.5 eV of the Fermi level it is lowest (0.000) at +1.15 eV."]}, "run_times": {"this_property": ["Our DFT code, r²SCAN single point with density of states (11 atoms, 384 k-points, 2,250-point k-mesh for the density of states): 45 s on 16 vCPUs (AMD EPYC)."]}}